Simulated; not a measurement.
{"formula": "Sr2MgGa2", "space_group": "C2/m", "property": "orbital make-up of the electronic states", "method": {"name": "r²SCAN, with Löwdin's projections of the states", "program": "our DFT code", "known_error": "In our tests on 61 crystals, our DFT code and VASP agreed within 0.05 eV on a centre and 1 point on a share nine times in ten, but another choice of orbitals often changes a share by 10 to 60% of itself, and typically moves a centre by 0.1 eV, or by 0.3 for an early metal's d and 0.7 for a metal's p."}, "notes": ["Our DFT code projects the states on free atoms' orbitals, made orthogonal by Löwdin's method, and our own script averages over energy, so counts and shares are approximate.", "A shell's centre is the mean energy of the middle 80% of its filled states, over all its element's atoms, and its marks are the means around their 10% and 90% points. Its count includes its share of the bonds, so a formally empty shell has one too.", "Energies are from the Fermi level, and states are counted down to −17 eV. A shell may have gaps between its marks, so its centre is a mean and needn't be a level. Weight in a distant band can pull a mark far out, and the centre too.", "Densities of states are of both spins, and are converged to about 5%, except beside narrow peaks and in dips. Those at the Fermi level are averaged over about 0.1 eV, so beside a steep edge they take in its tail.", "The rest of the states lies in shells that aren't named, such as most elements' outer s, or in no orbital, as between the atoms. Most metals' empty p shells aren't projected on, so their neighbours' counts and shares take in part of that weight.", "The empty d shell of Sr is projected on for the shares, and not for the counts.", "The d shell of Sr is wide enough to take in part of the neighbours' states, so its weight at the Fermi level can be too high."], "structure": {"cell": {"a": 11.604, "b": 4.858, "c": 11.678, "beta": 119.22}, "sites": [["Sr", "4i", -0.0012, 0, 0.1788], ["Sr", "4i", 0.1916, 0, 0.6088], ["Mg", "4i", 0.2757, 0, 0.1288], ["Ga", "4i", 0.3728, 0, 0.9385], ["Ga", "4i", 0.491, 0, 0.604]], "relaxed_in": "r²SCAN", "starting_structure": "a calculated one from the Alexandria database"}, "values": {"filled_shells": {"Ga 4s": {"electrons_per_atom": 1.5, "centre_eV": -5.94, "lower_mark_eV": -7.4, "upper_mark_eV": -2.9}, "Ga 4p": {"electrons_per_atom": 3.2, "centre_eV": -1.44, "lower_mark_eV": -4.1, "upper_mark_eV": -0.3}}, "states_at_the_fermi_level_per_eV_per_atom": 0.73, "mean_states_per_eV_per_atom_in_ranges_from_the_fermi_level": {"−1.5 to 0 eV": 0.64, "−0.3 to 0 eV": 0.64, "0 to 0.3 eV": 0.7, "0 to 1.5 eV": 0.52}, "shares_at_the_fermi_level_percent": {"Ga 4p": 54, "Sr 4d": 35, "Ga 4s": 2, "the rest": 9}, "states_at_the_fermi_level_per_eV_per_atom_of_its_element": {"Sr 4d": 0.65, "Ga 4s": 0.028, "Ga 4p": 0.99}}, "ground_state": {"method": "r²SCAN", "program": "our DFT code", "energy_above_hull_meV_per_atom": 40, "magnetic_order": "none"}, "notes_on_the_results": {"notes": ["Within 1.5 eV of the Fermi level the density of states, per eV and atom and averaged over about 0.1 eV, is highest (0.77) at +0.10 eV. It stays above half of that from −1.63 to +0.38 eV, which reaches beyond those 1.5 eV. Within 1.5 eV of the Fermi level it is lowest (0.28) at +0.65 eV."]}, "run_times": {"this_property": ["Our DFT code, r²SCAN single point with density of states, 2 runs (10 atoms, 8×8×8 k-mesh, 15×15×15 k-mesh for the density of states): 1.9 to 2.3 min each on 16 vCPUs (AMD EPYC).", "Of these, the runs added for the analysis of the shells (methods run: r²SCAN) used 30 vCPU-minutes.", "Of these, the runs added for the analysis of the Fermi level (methods run: r²SCAN) used 37 vCPU-minutes.", "A calculation may also rest on runs that weren't added for it."]}}